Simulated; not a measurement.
{"material": "amorphous Zr₆₉Al₁₉Ti₁₂ oxide", "family": "amorphous high-κ oxides", "design": {"base": "Zr", "second": "Ti", "second_percent": 12, "third": "Al", "third_percent": 19, "fourth": null, "fourth_percent": 0, "nitrogen": 0}, "nominal_atomic_percent": {"Al": 6.54, "O": 65.58, "Ti": 4.13, "Zr": 23.75}, "method": "One cell of this glass, which learned potentials quenched from the melt and DFT then relaxed. One cell's values scatter about the glass's. Springs kept the hot anions from pairing. So fast a quench leaves more disorder than a real glass has, and the composition may really crystallise or unmix. VASP then calculated the cells in r²SCAN+rVV10 at one k-point, without spin. A cell counts as relaxed if no force is over 0.15 eV/Å. A learned potential proposes how the ions follow a strain or a field, and directions in which it slides are pinned. That can leave one cell's modulus a fifth too high. The moduli are Voigt's averages, an upper bound. Neighbours are counted within 1.32 times the cation's usual distance to its three nearest anions, and their means are over the cations. The mean bond length averages each kind of bond's median. The formation energy is from the elements' crystals and molecules, whose runs had their own cutoff and k-meshes, with no correction. The electrons' responses are plain r²SCAN's. The spectrum is of independent electrons on a finer mesh, with the empty bands raised by HSE06's shift. Tauc's line is fitted where α is 30,000 to 200,000 per cm, and no gap is given where it ends well below the cells' lowest transitions. The index is at 633 nm, from ε∞ in a finite field, with that spectrum's dispersion.", "check_against_measurements": {"summary": "Against measurements on dense films and bulk glasses of oxides and oxynitrides, this method's mean error, and its root-mean-square error in a change, were: density 1% low and 5% (45 cases); Young's modulus 18% low and 21% (29 cases); index 1% high and 3% (34 cases); dielectric constant κ 3% low and 37% (76 cases); Tauc gap 13% low and 23% (31 cases, and 1 with no value). Over amorphous materials of all sorts, they were 1% high and 2% for 50 bond lengths, and 1% high and 13% for 53 coordination numbers. No formation energy or thermal conductivity was compared.", "properties": {"density": {"bar": "met", "least_change_taken_as_resolved": "12%"}, "Young's modulus": {"bar": "missed, with an error in a change of 21% (23% among films), against a bar of 11% and 64% for predicting no change", "least_change_taken_as_resolved": "26%"}, "refractive index": {"bar": "missed, with an error in a change of 4.1% among films, against a bar of 3.5% and 19% for predicting no change", "least_change_taken_as_resolved": "7%"}, "dielectric constant κ": {"bar": "missed, with an error in a change of 37% (45% among films), against a bar of 15% and 90% for predicting no change", "least_change_taken_as_resolved": "57%"}, "Tauc gap": {"bar": "missed, with an error in a change of 23%, against a bar of 9% and 39% for predicting no change", "least_change_taken_as_resolved": "26%"}, "mean bond length": {"bar": "missed, with an error in a change of 2.7% among films, against a bar of 2% and 22% for predicting no change", "least_change_taken_as_resolved": "4%"}, "mean coordination number": {"bar": "missed, with an error in a change of 13% (15% among films), against a bar of 10% and 69% for predicting no change", "least_change_taken_as_resolved": "17%"}}}, "known_limit": "In the comparison with measurements, five of nine films with much La or Zr had a calculated κ of 1.6 to 1.8 times the measured one, though two of LaLuO₃ had a third too little. So a rise in κ that comes from adding either may not be real.", "atoms_in_the_cell": {"Al": 6, "O": 65, "Ti": 4, "Zr": 24}, "density_g_per_cm3": 5.062, "youngs_modulus_gpa": 137.21, "mean_coordination": 6.235, "mean_bond_length_angstrom": 2.076, "formation_energy_ev_per_atom": -3.552, "bulk_modulus_gpa": 123.77, "shear_modulus_gpa": 52.162, "failures": [], "structure_from_the_learned_potential": {"cubic_cell_side_angstrom": 10.561, "positions_angstrom": {"Al": [[10.545, 0.783, 8.719], [5.907, 5.655, 6.626], [2.389, 4.533, 1.409], [8.796, 1.871, 2.98], [8.294, 7.237, 0.949], [0.575, 8.725, 10.25]], "O": [[8.937, 6.608, 2.472], [3.32, 0.199, 1.79], [5.191, 6.936, 9.929], [2.585, 9.974, 6.237], [5.622, 1.729, 2.952], [3.494, 5.176, 0.15], [3.346, 4.848, 4.752], [5.865, 1.507, 8.544], [8.272, 3.536, 3.916], [6.123, 4.558, 5.134], [9.367, 3.642, 6.519], [3.31, 7.887, 7.425], [9.788, 6.172, 7.268], [3.608, 1.377, 4.461], [4.348, 8.053, 1.452], [2.938, 3.245, 2.547], [6.2, 0.408, 0.594], [0.824, 4.314, 0.694], [10.443, 2.556, 2.649], [9.109, 1.488, 4.72], [5.148, 10.076, 6.264], [5.496, 7.336, 5.858], [6.036, 6.809, 3.178], [7.169, 10.284, 4.4], [10.042, 8.955, 8.747], [10.459, 8.506, 6.259], [0.349, 5.105, 4.219], [1.606, 7.623, 9.278], [8.0, 6.412, 4.954], [8.063, 2.296, 1.351], [7.011, 6.399, 7.822], [9.304, 0.874, 9.948], [5.948, 3.882, 10.122], [6.588, 3.961, 7.576], [4.029, 9.775, 9.599], [9.047, 8.663, 4.258], [3.036, 1.639, 8.328], [5.931, 1.929, 5.427], [7.06, 5.791, 0.98], [7.174, 8.606, 1.241], [3.07, 7.796, 4.451], [1.471, 8.613, 1.246], [2.881, 5.952, 2.419], [8.085, 1.019, 6.979], [1.957, 5.016, 8.389], [3.863, 3.087, 6.461], [0.291, 0.413, 7.015], [7.099, 9.264, 9.154], [1.215, 1.802, 4.707], [9.116, 0.15, 2.389], [4.868, 9.283, 3.896], [8.596, 6.788, 9.826], [1.254, 10.104, 3.359], [7.783, 8.955, 6.55], [0.409, 2.496, 8.971], [9.075, 4.092, 9.539], [1.299, 3.471, 6.492], [1.656, 6.212, 6.018], [9.603, 8.707, 0.712], [1.31, 10.257, 9.362], [5.579, 4.228, 2.435], [1.265, 1.491, 0.786], [4.333, 5.343, 7.58], [4.138, 2.337, 10.551], [0.76, 7.468, 3.657]], "Ti": [[2.697, 4.767, 6.569], [5.495, 0.425, 4.313], [4.033, 8.587, 5.888], [2.136, 6.2, 4.11]], "Zr": [[10.447, 3.263, 4.794], [10.202, 2.793, 0.421], [4.624, 3.29, 4.204], [7.488, 2.986, 5.986], [2.955, 8.939, 2.623], [9.211, 10.29, 5.731], [8.655, 7.704, 8.007], [4.982, 6.091, 1.365], [10.339, 8.93, 2.646], [9.999, 6.811, 5.139], [7.346, 5.127, 9.407], [4.697, 3.007, 8.534], [2.919, 0.753, 10.246], [0.026, 4.308, 8.075], [8.152, 10.432, 0.653], [7.452, 5.338, 3.191], [6.82, 8.197, 4.482], [2.49, 1.484, 6.285], [5.515, 8.944, 10.536], [1.389, 8.946, 7.548], [6.553, 10.483, 7.624], [3.275, 6.48, 9.077], [5.893, 2.413, 1.068], [1.901, 1.478, 2.777]]}}, "structure_relaxed_by_dft": {"cubic_cell_side_angstrom": 10.553, "positions_angstrom": {"Al": [[0.012, 0.803, 8.71], [5.908, 5.662, 6.615], [2.39, 4.533, 1.402], [8.787, 1.859, 2.97], [8.289, 7.231, 0.971], [0.564, 8.707, 10.242]], "O": [[8.929, 6.631, 2.513], [3.318, 0.173, 1.775], [5.219, 6.92, 9.938], [2.58, 9.957, 6.232], [5.595, 1.721, 2.938], [3.498, 5.16, 0.143], [3.349, 4.855, 4.75], [5.857, 1.535, 8.51], [8.268, 3.523, 3.922], [6.123, 4.569, 5.132], [9.359, 3.621, 6.51], [3.296, 7.856, 7.406], [9.778, 6.156, 7.257], [3.604, 1.362, 4.46], [4.328, 8.037, 1.45], [2.943, 3.249, 2.542], [6.188, 0.408, 0.587], [0.819, 4.328, 0.697], [10.43, 2.549, 2.635], [9.129, 1.464, 4.699], [5.148, 10.066, 6.266], [5.492, 7.33, 5.858], [6.021, 6.805, 3.177], [7.149, 10.269, 4.403], [10.054, 8.915, 8.74], [10.444, 8.494, 6.253], [0.348, 5.104, 4.192], [1.625, 7.613, 9.291], [7.986, 6.413, 4.968], [8.054, 2.297, 1.346], [7.001, 6.406, 7.821], [9.311, 0.867, 9.925], [5.933, 3.896, 10.129], [6.583, 3.973, 7.575], [4.073, 9.77, 9.531], [9.045, 8.67, 4.258], [3.026, 1.645, 8.323], [5.919, 1.944, 5.393], [7.085, 5.767, 1.011], [7.158, 8.596, 1.272], [3.075, 7.769, 4.455], [1.452, 8.631, 1.242], [2.884, 5.951, 2.408], [8.053, 1.02, 6.967], [1.971, 5.017, 8.37], [3.85, 3.089, 6.449], [0.293, 0.419, 7.008], [7.126, 9.272, 9.191], [1.223, 1.813, 4.691], [9.107, 0.15, 2.365], [4.841, 9.276, 3.91], [8.578, 6.788, 9.834], [1.26, 10.102, 3.368], [7.765, 8.961, 6.569], [0.423, 2.51, 8.964], [9.067, 4.097, 9.54], [1.292, 3.482, 6.482], [1.637, 6.21, 5.997], [9.58, 8.691, 0.706], [1.318, 10.243, 9.349], [5.585, 4.223, 2.443], [1.279, 1.496, 0.773], [4.343, 5.331, 7.574], [4.133, 2.329, 10.541], [0.782, 7.481, 3.637]], "Ti": [[2.698, 4.758, 6.556], [5.474, 0.431, 4.301], [4.021, 8.585, 5.878], [2.122, 6.182, 4.103]], "Zr": [[10.433, 3.257, 4.77], [10.192, 2.8, 0.417], [4.622, 3.293, 4.206], [7.479, 2.975, 6.018], [2.939, 8.909, 2.638], [9.196, 10.282, 5.735], [8.638, 7.689, 8.001], [4.987, 6.071, 1.369], [10.326, 8.944, 2.638], [9.994, 6.818, 5.106], [7.338, 5.132, 9.413], [4.671, 3.028, 8.537], [2.93, 0.737, 10.226], [0.023, 4.318, 8.056], [8.141, 10.414, 0.62], [7.438, 5.328, 3.206], [6.815, 8.189, 4.478], [2.476, 1.471, 6.278], [5.504, 8.94, 0.009], [1.385, 8.914, 7.545], [6.532, 10.464, 7.651], [3.293, 6.476, 9.066], [5.895, 2.419, 1.067], [1.914, 1.473, 2.763]]}}, "run_times": ["melt and quench on the learned potential PET-MAD-S 1.6 (with VASP's single points, to correct its pressure), 6 runs (96 to 104 atoms): 4,837 to 7,237 s each on 4 vCPUs (AMD EPYC, Intel Xeon).", "r²SCAN+rVV10 relaxation in VASP, 6 runs (96 to 104 atoms): 248 to 662 s each on 16 vCPUs (AMD EPYC, Intel Xeon).", "r²SCAN response to a field in VASP, 4 runs (96 to 104 atoms): 1,188 to 2,237 s each on 16 vCPUs (AMD EPYC, Intel Xeon).", "r²SCAN+rVV10 force constants in VASP, 4 runs (96 to 104 atoms): 569 to 934 s each on 16 vCPUs (AMD EPYC, Intel Xeon).", "r²SCAN+rVV10 elastic constants in VASP, 6 runs (96 to 104 atoms): 644 to 1,205 s each on 16 vCPUs (AMD EPYC, Intel Xeon).", "HSE06 levels in VASP, 4 runs (96 to 104 atoms): 251 to 308 s each on 16 vCPUs (AMD EPYC).", "r²SCAN optical spectrum in VASP, 4 runs (96 to 104 atoms): 689 to 1,149 s each on 16 vCPUs (AMD EPYC, Intel Xeon)."]}